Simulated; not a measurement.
{"formula": "CaCu2GeSe4", "space_group": "I-42m", "property": "electric field gradients and quadrupole couplings", "method": {"name": "r²SCAN", "program": "dft", "known_error": "In our tests on 74 crystals, 83 quadrupole couplings of various elements lay typically 10% from the measured ones, and within 25% four times in five, though small ones can be far off."}, "notes": ["The gradients are for atoms at rest. Vzz is the tensor's principal value of largest size. A coupling is the size of eQVzz/h, for the isotope's tabulated quadrupole moment Q (Stone, IAEA, INDC(NDS)-0833, 2021).", "The remaining notes are on the crystal's structure and ground state.", "r²SCAN puts Cu's and Ag's filled d levels too high, so such a compound's gap is typically 0.6 to 1.1 eV too narrow, and can close."], "structure": {"cell": {"a": 6.147, "c": 10.146}, "sites": [["Ca", "2a", 0, 0, 0], ["Cu", "4d", 0, 0.5, 0.25], ["Ge", "2b", 0, 0, 0.5], ["Se", "8i", 0.2169, 0.2169, 0.3574]], "relaxed_in": "r²SCAN", "starting_structure": "a calculated one from the Alexandria database"}, "values": {"sites": {"Ca": {"Vzz_1e21_V_per_m2": 2.85, "asymmetry": 0.0, "isotope": "43Ca", "quadrupole_coupling_size_MHz": 2.81, "highest_NQR_line_MHz": 0.603}, "Cu": {"Vzz_1e21_V_per_m2": 1.76, "asymmetry": 0.0, "Vzz_axis": "along c", "isotope": "63Cu", "quadrupole_coupling_size_MHz": 9.36, "highest_NQR_line_MHz": 4.68}, "Ge": {"Vzz_1e21_V_per_m2": -0.034, "asymmetry": 0.0, "isotope": "73Ge", "quadrupole_coupling_size_MHz": 0.16, "highest_NQR_line_MHz": 0.027}, "Se": {"Vzz_1e21_V_per_m2": 29.5, "asymmetry": 0.55}}}, "ground_state": {"method": "r²SCAN", "program": "dft", "energy_above_hull_meV_per_atom": 85, "magnetic_order": "none"}, "notes_on_the_results": {"notes": ["By Löwdin's projections, Cu's d orbitals hold 9.83 electrons, and dxy + dx²−y² − (dxz + dyz)/2 − dz² is −0.03, with z along the axis of Vzz. These counts move charge from anions to cations, so they compare only between sites with like neighbours, and to about 0.03 electron. A positive imbalance makes Vzz more positive, but uneven p orbitals, which aren't counted, often outweigh it."]}, "run_times": {"this_property": ["r²SCAN single point with electric field gradients (8 atoms, 200 k-points): 10 s on 4 vCPUs (AMD EPYC).", "r²SCAN single point (8 atoms, 200 k-points): 18 s on 4 vCPUs (AMD EPYC).", "Together these used 1.9 vCPU-minutes."]}}